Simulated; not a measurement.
{"material": "amorphous As₄₇Te₅₃", "family": "selector and phase-change alloys", "design": {"base": "Te", "second": "As", "second_percent": 47, "third": null, "third_percent": 0, "fourth": null, "fourth_percent": 0}, "nominal_atomic_percent": {"As": 47.0, "Te": 53.0}, "method": "A learned potential (a NEP) made 4 melts of about 100 atoms at 1400 K. The DFT code then cooled them on r²SCAN+rVV10's own forces, from 1200 to 300 K at 14 K/ps under 0.3 GPa, at Γ, with large-core PAW datasets, a cutoff of 300 eV, a smearing of 0.15 eV, steps of 12 fs and a loose convergence of the electrons. It then relaxed the atoms and the volume at 0 K, with its usual datasets. The load was chosen to bring six trial glasses near their measured densities when a learned potential cooled them. So fast a quench leaves more disorder than a real glass has, and the composition may really crystallise or unmix. The DFT code calculated the cells in r²SCAN+rVV10 at Γ, without spin. A cell counts as relaxed if no force is over 0.15 eV/Å. A learned potential proposes how the ions follow a strain or a field, and directions in which it slides are pinned. That can leave one cell's modulus a fifth too high. The moduli are Voigt's averages, an upper bound. Neighbours are counted within 0.4 Å of the sum of their covalent radii but not across four-membered rings, and their means are over the atoms. The mean bond length averages each kind of bond's median. The formation energy is from the elements' crystals, in the same build and at the same cutoff but on their own k-meshes, with no correction. The electrons' responses are plain r²SCAN's. ε∞ and the Born charges are by perturbation theory, on a shifted 2×2×2 mesh. The spectrum is the DFT code's, of independent electrons on a 2×2×2 mesh, with the empty bands raised by HSE06's shift. Tauc's line is fitted where α is 100,000 to 400,000 per cm. The index is at 1550 nm, from that spectrum alone. The index leaves out the defects' absorption, below the Tauc gap or under 0.25 eV in r²SCAN. From that cut up to the foot of the range of Tauc's fit, or to 0.2 eV above the cut if that is higher, ε₂ is capped by a curve of Tauc's form, (1 − cut/E)², which is scaled to meet the spectrum there, so that ε₂ falls to zero with no step. That shape is a choice. The index's standard error holds the cut and the cap still. A nearly gapless cell's index can be a fifth from the others'. In plain r²SCAN the mean gap of the cells is 0.82 eV at Γ, but 0.72 eV on the spectrum's mesh, so a gap at Γ can overstate a cell's band gap.", "check_against_measurements": "None of these values has been checked against measurements.", "density_g_per_cm3": {"mean": 5.241, "standard_error": 0.023, "cells": 4}, "youngs_modulus_gpa": null, "refractive_index": {"mean": 3.902, "standard_error": 0.04, "cells": 4}, "static_dielectric_constant": {"mean": 19.994, "standard_error": 1.05, "cells": 4}, "tauc_gap_ev": {"mean": 0.91, "standard_error": 0.04, "cells": 4}, "mean_coordination": {"mean": 2.52, "standard_error": 0.013, "cells": 4}, "mean_bond_length_angstrom": {"mean": 2.626, "standard_error": 0.002, "cells": 4}, "formation_energy_ev_per_atom": {"mean": 0.115, "standard_error": 0.003, "cells": 4}, "reuss_lower_bound_on_youngs_modulus_gpa": null, "neighbours": {"As": {"As": {"number": 1.468, "median_distance_angstrom": 2.488}, "Te": {"number": 1.543, "median_distance_angstrom": 2.643}}, "Te": {"As": {"number": 1.368, "median_distance_angstrom": 2.643}, "Te": {"number": 0.717, "median_distance_angstrom": 2.814}}}, "spectrum": {"note": "Near and below the gap it includes the defect states that so fast a quench leaves. There one cell's transition can dominate, and so coarse a mesh can exaggerate it.", "photon_energy_ev": [0.4, 0.9, 1.4, 1.9, 2.4, 2.9, 3.4, 3.9], "epsilon_2": [0.0, 0.033, 5.577, 12.622, 15.358, 15.464, 14.644, 13.056]}, "each_cells_hse06_gap_between_levels_at_gamma_ev": [1.217, 1.2, 0.955, 1.229], "hse06_shift_of_the_spectrum_ev": 0.347, "each_cells_refractive_index": [3.847, 3.835, 4.007, 3.916], "notes_on_the_results": {"why_null": "Values of youngs_modulus_gpa and reuss_lower_bound_on_youngs_modulus_gpa that aren't known to be sound are left out.", "remarks": ["HSE06's highest filled and lowest empty levels at Γ may be a defect's.", "HSE06's shift is how much further apart it puts the six levels on each side of the gap, on average, than r²SCAN does.", "Tauc's line is fitted to the cells' mean r²SCAN spectrum of independent electrons, raised by HSE06's shift, where α is 100,000 to 400,000 cm⁻¹.", "The cells that have a spectrum have a mean density of 5.241 g/cm³.", "The index depends on the place and the shape of its cut. With a linear ramp from 0.2 eV below the cut to 0.2 eV above it, in place of the cap, it would be 3.900."]}, "run_times": ["melt and quench on a learned NEP in LAMMPS, and an anneal on PET-MAD-S 1.6, of which only 4 hot melts are used here, 6 runs (98 to 102 atoms): 1,004 to 1,055 s each on 4 vCPUs (AMD EPYC).", "r²SCAN+rVV10 dynamics in the DFT code, for one of a quench's four stages, 16 runs (98 to 102 atoms): 143 to 299 s each on one H100.", "r²SCAN+rVV10 relaxation, 4 runs (98 to 102 atoms): 186 to 435 s each on 8 vCPUs (Intel Xeon).", "r²SCAN optical spectrum and HSE06 levels in the DFT code, 4 runs (98 to 102 atoms): 145 to 288 s each on 16 vCPUs (AMD EPYC, Intel Xeon).", "r²SCAN+rVV10 elastic constants in the DFT code, with the ions' moves proposed by the learned potential PET-MAD-S 1.6, 4 runs (98 to 102 atoms): 297 to 461 s each on 16 vCPUs (AMD EPYC, Intel Xeon).", "r²SCAN response to a field in the DFT code, 4 runs (98 to 102 atoms): 21 to 29 s each on one H100.", "r²SCAN+rVV10 force constants in the DFT code, along moves proposed by the learned potential PET-MAD-S 1.6, 4 runs (98 to 102 atoms): 168 to 292 s each on 16 vCPUs (AMD EPYC, Intel Xeon)."]}